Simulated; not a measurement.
{"formula": "C4H8CuN2O4", "space_group": "P2_1/c", "property": "electric field gradients and quadrupole couplings", "method": {"name": "r²SCAN+rVV10", "program": "dft", "known_error": "In our tests on 74 crystals, none a known magnet or with a U, 83 quadrupole couplings lay typically 10% from the measured ones, but small ones can be far off, and in four salts with nearly degenerate d orbitals Fe's Mössbauer splittings were mostly 1.6 to 3 times too large."}, "notes": ["The gradients are for atoms at rest. Vzz is the tensor's principal value of largest size. A coupling is the size of eQVzz/h, for the isotope's tabulated quadrupole moment Q (Stone, IAEA, INDC(NDS)-0833, 2021). A site's number counts its element's sites in the structure's order.", "The gradients are those of the magnetic state, whose order, uneven filling of the orbitals or slight distortion can give a site a gradient or an asymmetry that the structure's symmetry forbids. Where it makes a site's atoms differ, the largest is given. An NQR line leaves out the hyperfine field of that order, which would split it.", "Our tests had no ²H, and no ¹⁴N in a molecule. Where water or a CH₃, NH₃ or NH₄ group turns, a measured coupling is an average, and can be far smaller.", "The remaining notes are on the crystal's structure and ground state.", "r²SCAN binds monovalent Cu in oxides too weakly against divalent Cu and the metal, by about 0.1 eV for each Cu atom in our test against measurement. So it makes Cu₂O unstable against CuO and Cu, though the real one is stable.", "Without a U, the gap in r²SCAN+rVV10 of a compound with moments on an open d shell can be several times too narrow.", "r²SCAN+rVV10 can choose the wrong magnetic order, or give one to a crystal that really has none."], "caution": "Some of these results are doubtful; see the notes after them.", "values": {"sites": {"N1": {"Vzz_1e21_V_per_m2": -5.57, "asymmetry": 0.6, "isotope": "14N", "quadrupole_coupling_size_MHz": 2.75, "highest_NQR_line_MHz": 2.48}, "N2": {"Vzz_1e21_V_per_m2": -5.65, "asymmetry": 0.58, "isotope": "14N", "quadrupole_coupling_size_MHz": 2.79, "highest_NQR_line_MHz": 2.5}, "H1": {"Vzz_1e21_V_per_m2": 2.68, "asymmetry": 0.05, "isotope": "2H", "quadrupole_coupling_size_MHz": 0.185, "highest_NQR_line_MHz": 0.141}, "H2": {"Vzz_1e21_V_per_m2": 3.19, "asymmetry": 0.07, "isotope": "2H", "quadrupole_coupling_size_MHz": 0.221, "highest_NQR_line_MHz": 0.169}, "H3": {"Vzz_1e21_V_per_m2": 3.19, "asymmetry": 0.1, "isotope": "2H", "quadrupole_coupling_size_MHz": 0.22, "highest_NQR_line_MHz": 0.171}, "H4": {"Vzz_1e21_V_per_m2": 2.69, "asymmetry": 0.07, "isotope": "2H", "quadrupole_coupling_size_MHz": 0.186, "highest_NQR_line_MHz": 0.143}, "H5": {"Vzz_1e21_V_per_m2": 3.21, "asymmetry": 0.09, "isotope": "2H", "quadrupole_coupling_size_MHz": 0.222, "highest_NQR_line_MHz": 0.172}, "H6": {"Vzz_1e21_V_per_m2": 3.24, "asymmetry": 0.07, "isotope": "2H", "quadrupole_coupling_size_MHz": 0.224, "highest_NQR_line_MHz": 0.172}, "H7": {"Vzz_1e21_V_per_m2": 2.73, "asymmetry": 0.07, "isotope": "2H", "quadrupole_coupling_size_MHz": 0.188, "highest_NQR_line_MHz": 0.145}, "H8": {"Vzz_1e21_V_per_m2": 2.65, "asymmetry": 0.1, "isotope": "2H", "quadrupole_coupling_size_MHz": 0.183, "highest_NQR_line_MHz": 0.142}, "Cu": {"Vzz_1e21_V_per_m2": -7.83, "asymmetry": 0.61, "Vzz_axis": "at 88° to its shortest bond (to O)", "isotope": "63Cu", "quadrupole_coupling_size_MHz": 41.6, "highest_NQR_line_MHz": 22.1}, "C1": {"Vzz_1e21_V_per_m2": 3.92, "asymmetry": 0.44}, "C2": {"Vzz_1e21_V_per_m2": 2.6, "asymmetry": 0.31}, "C3": {"Vzz_1e21_V_per_m2": 2.73, "asymmetry": 0.3}, "C4": {"Vzz_1e21_V_per_m2": 3.95, "asymmetry": 0.47}, "O1": {"Vzz_1e21_V_per_m2": -13.4, "asymmetry": 0.33, "isotope": "17O", "quadrupole_coupling_size_MHz": 8.28, "highest_NQR_line_MHz": 2.43}, "O2": {"Vzz_1e21_V_per_m2": 10.1, "asymmetry": 0.75, "isotope": "17O", "quadrupole_coupling_size_MHz": 6.27, "highest_NQR_line_MHz": 1.73}, "O3": {"Vzz_1e21_V_per_m2": 10.1, "asymmetry": 0.84, "isotope": "17O", "quadrupole_coupling_size_MHz": 6.24, "highest_NQR_line_MHz": 1.7}, "O4": {"Vzz_1e21_V_per_m2": -12.6, "asymmetry": 0.37, "isotope": "17O", "quadrupole_coupling_size_MHz": 7.78, "highest_NQR_line_MHz": 2.28}}}, "structure": {"cell": {"a": 9.307, "b": 5.038, "c": 13.984, "beta": 112.25}, "sites": [["N", "4e", 0.2265, 0.2207, 0.3425], ["N", "4e", 0.2407, 0.7154, 0.1261], ["H", "4e", 0.1175, 0.2404, 0.9521], ["H", "4e", 0.1426, 0.0826, 0.3078], ["H", "4e", 0.1384, 0.7212, 0.0633], ["H", "4e", 0.2893, 0.0545, 0.9776], ["H", "4e", 0.2622, 0.5966, 0.6553], ["H", "4e", 0.326, 0.1139, 0.3774], ["H", "4e", 0.3287, 0.6205, 0.0099], ["H", "4e", 0.4596, 0.7167, 0.6188], ["Cu", "4e", 0.2311, 0.0353, 0.7325], ["C", "4e", 0.0909, 0.6198, 0.3644], ["C", "4e", 0.1831, 0.1246, 0.9164], ["C", "4e", 0.3676, 0.6343, 0.0938], ["C", "4e", 0.4358, 0.133, 0.6383], ["O", "4e", 0.0143, 0.7442, 0.4057], ["O", "4e", 0.1013, 0.6908, 0.2791], ["O", "4e", 0.3728, 0.2536, 0.6936], ["O", "4e", 0.4553, 0.7246, 0.8817]], "relaxed_in": "r²SCAN+rVV10", "starting_structure": "a measured one from the Crystallography Open Database"}, "ground_state": {"method": "r²SCAN+rVV10", "program": "dft", "energy_above_hull_meV_per_atom": 133, "magnetic_order": "ferrimagnetic", "kind_of_order_is_decided_in_this_method": false}, "notes_on_the_results": {"notes": ["By Löwdin's projections, Cu's d orbitals hold 9.32 electrons, and dxy + dx²−y² − (dxz + dyz)/2 − dz² is −0.58, with z along the axis of Vzz. These counts move charge from anions to cations, so they compare only between sites with like neighbours, and to about 0.03 electron. A positive imbalance makes Vzz more positive, but uneven p orbitals, which aren't counted, often outweigh it.", "Where the asymmetry is near 1, Vzz's sign and axis say little.", "The remaining notes are on the crystal's structure and ground state.", "Its volume ends 5% smaller than in the measured structure from which it began. The calculation leaves out thermal and zero-point expansion.", "The magnetic order is undecided, since the lowest states are too close to rank with confidence.", "The gap depends on the order: in r²SCAN+rVV10 and on the same k-points, another state, with opposed spins and no net moment, has a gap that is 0.08 eV wider."]}, "run_times": {"this_property": ["r²SCAN+rVV10 single point with electric field gradients (76 atoms, 60 k-points, spin-polarised): 5.0 min on 16 vCPUs (Intel Xeon).", "r²SCAN+rVV10 single point (76 atoms, 60 k-points, spin-polarised): 4.1 min on 16 vCPUs (Intel Xeon).", "Together these used 2.4 vCPU-hours."]}}